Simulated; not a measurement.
{"formula": "WFe4Ir", "space_group": "F-43m", "property": "magnetic moments under pressure", "method": {"name": "r²SCAN, from cells of slightly less and more volume with the shape and atoms relaxed, at 0 K", "program": "dft", "known_error": "In our tests of r²SCAN on three strongly magnetic metals, the net moment's fall with pressure was within 12% of the measured one in two of them, but three times too small in YFe₂, and in 29 crystals whose d ln m/d ln V was 1 or more, another meta-GGA found no magnetic order in half, and typically differed by a factor of two in the rest."}, "notes": ["The values leave out spin–orbit coupling.", "The remaining notes are on the crystal's structure and ground state.", "r²SCAN puts the magnetic metals Cr, Fe and Co too low in energy beside many of their compounds, so one that has been made can seem unstable, most of all where that element is among its competing phases.", "The magnetic orders were compared without spin–orbit coupling, which is strong on W, and can change which is lowest.", "r²SCAN can give a metal moments that are too large, or that the real one lacks, and can choose the wrong order."], "structure": {"cell": {"a": 6.686}, "sites": [["W", "4a", 0, 0, 0], ["Fe", "16e", 0.6256, 0.6256, 0.6256], ["Ir", "4c", 0.25, 0.25, 0.25]], "relaxed_in": "r²SCAN", "starting_structure": "a calculated one from the Alexandria database"}, "values": {"log_moment_slope_with_log_volume": 1.16, "hydrostatic_bulk_modulus_GPa": 227}, "ground_state": {"method": "r²SCAN", "program": "dft", "energy_above_hull_meV_per_atom": 149, "magnetic_order": "ferrimagnetic"}, "notes_on_the_results": {"notes": ["With 2% less and more volume (steps of 0.02 in ln V), and the shape and atoms relaxed, in the same magnetic order, the pressure changes by +4.78 and −4.31 GPa, which is a bulk modulus of 227 GPa.", "The integral of the spin density's size, which is 1.98 μB per atom, changes by −2.32% when squeezed and by +2.32% when stretched, so d ln m/d ln V is 1.16. The net moment changes by −0.162 and +0.172 μB per formula unit."]}, "run_times": {"this_property": ["r²SCAN relaxation in a fixed cell, 3 runs (6 atoms, 11×11×11 k-mesh, spin-polarised): from 8 s (1 step) to 11 s (3 steps) on 16 vCPUs (AMD EPYC), summing to 29 s."]}}